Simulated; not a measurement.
{"formula": "NbO2", "space_group": "I4_1/a", "property": "a dopant's or impurity's charge states, levels and formation energy", "of": {"defect": "Si on O's site", "site": ["O", "16f", 0.1251, 0.0129, 0.2573]}, "series": ["Guests on O's site in NbO2 (I4_1/a)", "Si on O's site in different crystals"], "results": {"r²SCAN": {"method": {"name": "r²SCAN supercell at one k-point, searched from several starting structures in PBEsol, corrected for its size, and set against HSE06's band edges", "program": "VASP 6.6.1 for the supercells and the alignment of the band edges, and our DFT code for the host's permittivities, gap in HSE06 and competing phases, with our own scripts for the search, the relaxations and the size correction", "known_error": "As it's run here, against 16 measured levels of s and p elements on a site (12 in Si or Ge), this method was 0.09 eV off on average, or 7% of the gap (34% at worst), where guessing mid-gap is 31% off. That passed our mark. It gave no value for 2 more. The tests of the method as it's run here weren't blind: the calculation, and our rules for which values count, were refined after results on those cases had been seen, though nothing was fitted to them. Formation energies were checked only for 8 interstitial 3d metals in Si, and were 0.43 eV (16%) from measured ones on average, and mostly too low.", "formation_energies": "They are VASP's, and aren't shifted to our DFT code's, since no repeat in that code gave one. Only one of the host's elements is set by our DFT code's formation energy of the host. VASP's PAW files here are lighter, and on 247 binary compounds such files' formation energies differed from our DFT code's by 2% on average, but by up to 0.6 eV an ion in oxides."}, "values": {"stable_charges": null, "transition_levels": null, "formation_energy_with_fermi_level_at_valence_band_top_eV": null, "formation_energy_with_fermi_level_in_mid_gap_eV": null}}, "HSE06": {"method": {"name": "HSE06 supercell at one k-point, with the atoms relaxed from where r²SCAN left them after a search in PBEsol, and corrected for its size", "program": "Our DFT code, after the semilocal runs in VASP 6.6.1, with our own scripts for the search, the relaxations and the size correction", "known_error": "As it's run here, against 18 measured levels of s and p elements on a site (13 in Si or Ge), this method was 0.08 eV off on average, or 9% of the gap (36% at worst), and mostly too high, where guessing mid-gap is 32% off. That passed our mark. The tests of the method as it's run here weren't blind: the calculation, and our rules for which values count, were refined after results on those cases had been seen, though nothing was fitted to them."}, "values": {"stable_charges": null, "transition_levels": null}}, "DD-RSH-CAM": {"method": {"name": "DD-RSH-CAM supercell at one k-point, with the atoms relaxed from where r²SCAN left them after a search in PBEsol, and corrected for its size", "program": "Our DFT code, after the semilocal runs in VASP 6.6.1, with our own scripts for the search, the relaxations and the size correction", "known_error": "As it's run here, against 16 measured levels of s and p elements on a site (13 in Si or Ge), this method was 0.10 eV off on average, or 10% of the gap (42% at worst), and mostly too high, where guessing mid-gap is 31% off. That passed our mark. It gave no value for 2 more. The tests of the method as it's run here weren't blind: the calculation, and our rules for which values count, were refined after results on those cases had been seen, though nothing was fitted to them."}, "values": {"stable_charges": null, "transition_levels": null}}}, "explaining_quantities": {"about": "These are for the first supercell, and the charges that came out stable, except those whose energy is only an estimate. Each functional relaxes from the last one's structure, and stops once it's predicted to gain under 8 meV more (16 in r²SCAN, after its first step), so distances may be a few hundredths of an Å off its own minimum, or still the last one's. One k-point can split bonds that should be equal, by as much as 6% for a soft centre in a narrow gap, and so a splitting of that size doesn't show a real distortion. A guest's move off its site may be false too. Orbitals are Kohn–Sham ones at the supercell's one k-point, which misses the band edges, and count from that functional's own valence-band top with no correction for the cell's charge, so they aren't transition levels. The nearest atoms needn't all be bonded.", "host_band_edges_on_r²SCAN's_structure_with_the_mean_potentials_aligned": {"r²SCAN": {"valence_band_top_eV": 0.0}, "HSE06": {"valence_band_top_eV": -0.5, "conduction_band_bottom_eV": 1.0}}, "r²SCAN": {"moments_and_shares": "within VASP's atomic spheres", "nearest_atoms_of_the_replaced_atom_Å": {"Nb": [2.02, 2.05, 2.06]}, "by_charge": {"+6": {"is_settled": false, "nearest_atoms_Å": {"O": [1.68, 1.7, 1.72]}, "guest_off_its_site_Å": 1.7, "largest_move_of_a_host_atom_Å": 0.48, "the_cell's_moment_μB": 0, "highest_filled_orbital": {"eV": 0.25, "percent_on_the_guest": 0}, "lowest_empty_orbital": {"eV": 0.73, "percent_on_the_guest": 0}}, "+4": {"is_settled": false, "nearest_atoms_Å": {"O": [1.68, 1.7, 1.74]}, "guest_off_its_site_Å": 1.61, "the_cell's_moment_μB": 0, "highest_filled_orbital": {"eV": 0.23, "percent_on_the_guest": 0}, "lowest_empty_orbital": {"eV": 0.88, "percent_on_the_guest": 0}}, "+2": {"is_settled": false, "nearest_atoms_Å": {"O": [1.72, 1.73, 1.83]}, "guest_off_its_site_Å": 1.52, "largest_move_of_a_host_atom_Å": 0.52, "the_cell's_moment_μB": 0, "highest_filled_orbital": {"eV": 0.28, "percent_on_the_guest": 0}, "lowest_empty_orbital": {"eV": 0.77, "percent_on_the_guest": 0}}}}, "HSE06": {"moments_and_shares": "Hirshfeld's and Voronoi's, in our DFT code", "nearest_atoms_of_the_replaced_atom_Å": {"Nb": [2.01, 2.04, 2.06]}, "by_charge": {"+6": {"is_settled": false, "nearest_atoms_Å": {"O": [1.67, 1.7, 1.73]}, "guest_off_its_site_Å": 1.73, "largest_move_of_a_host_atom_Å": 0.46, "the_cell's_moment_μB": 0, "highest_filled_orbital": {"eV": 0.37, "percent_on_the_guest": 0}, "lowest_empty_orbital": {"eV": 1.57, "percent_on_the_guest": 1}}, "+4": {"is_settled": false, "nearest_atoms_Å": {"O": [1.67, 1.68, 1.73]}, "guest_off_its_site_Å": 1.65, "the_cell's_moment_μB": 0, "highest_filled_orbital": {"eV": 0.4, "percent_on_the_guest": 0}, "lowest_empty_orbital": {"eV": 1.76, "percent_on_the_guest": 1}}, "+1": {"is_settled": false, "nearest_atoms_Å": {"O": [1.73, 1.76, 1.83]}, "guest_off_its_site_Å": 1.51, "largest_move_of_a_host_atom_Å": 0.54, "the_cell's_moment_μB": 1, "moment_on_the_guest_μB": 0.01, "highest_filled_orbital": {"eV": 0.48, "percent_on_the_guest": 1}, "lowest_empty_orbital": {"eV": 1.65, "percent_on_the_guest": 0}}, "0": {"is_settled": false, "nearest_atoms_Å": {"O": [1.77, 1.79], "Nb": [2.49]}, "guest_off_its_site_Å": 1.33, "largest_move_of_a_host_atom_Å": 0.54, "the_cell's_moment_μB": 0, "highest_filled_orbital": {"eV": 0.59, "percent_on_the_guest": 10}, "lowest_empty_orbital": {"eV": 1.54, "percent_on_the_guest": 0}}}}, "DD-RSH-CAM": {"moments_and_shares": "Hirshfeld's and Voronoi's, in our DFT code", "nearest_atoms_of_the_replaced_atom_Å": {"Nb": [2.01, 2.04, 2.06]}, "by_charge": {"+6": {"is_settled": false, "nearest_atoms_Å": {"O": [1.66, 1.68, 1.71]}, "guest_off_its_site_Å": 1.74, "largest_move_of_a_host_atom_Å": 0.46, "the_cell's_moment_μB": 0, "highest_filled_orbital": {"eV": 0.36, "percent_on_the_guest": 1}, "lowest_empty_orbital": {"eV": 1.62, "percent_on_the_guest": 1}}, "+4": {"is_settled": false, "nearest_atoms_Å": {"O": [1.66, 1.66, 1.71]}, "guest_off_its_site_Å": 1.67, "largest_move_of_a_host_atom_Å": 0.42, "the_cell's_moment_μB": 0, "highest_filled_orbital": {"eV": 0.38, "percent_on_the_guest": 0}, "lowest_empty_orbital": {"eV": 1.8, "percent_on_the_guest": 1}}, "+1": {"is_settled": false, "nearest_atoms_Å": {"O": [1.71, 1.74, 1.8]}, "guest_off_its_site_Å": 1.53, "the_cell's_moment_μB": 1, "moment_on_the_guest_μB": 0.01, "highest_filled_orbital": {"eV": 0.41, "percent_on_the_guest": 2}, "lowest_empty_orbital": {"eV": 1.68, "percent_on_the_guest": 0}}, "0": {"is_settled": false, "nearest_atoms_Å": {"O": [1.75, 1.76], "Nb": [2.5]}, "guest_off_its_site_Å": 1.36, "the_cell's_moment_μB": 0, "highest_filled_orbital": {"eV": 0.61, "percent_on_the_guest": 10}, "lowest_empty_orbital": {"eV": 1.56, "percent_on_the_guest": 0}}}}}, "structure": {"host": {"relaxed_in": "r²SCAN", "relaxed_by": "our DFT code", "origin_choice": 2, "cell": {"a": 13.726, "c": 5.99}, "sites": [["Nb", "16f", 0.114, 0.1244, 0.4736], ["Nb", "16f", 0.1251, 0.3845, 0.2206], ["O", "16f", 0.0127, 0.3742, 0.9898], ["O", "16f", 0.0259, 0.3757, 0.5032], ["O", "16f", 0.1251, 0.0129, 0.2573], ["O", "16f", 0.125, 0.0239, 0.7486]], "starting_structure": "a measured one from the Crystallography Open Database"}, "defect_in_r²SCAN": {"supercell_vectors_Å": [[-6.863, -6.863, -2.995], [-6.863, 6.863, -2.995], [0.0, 0.0, -11.981]], "the_16_nearest_atoms_from_the_guest_by_charge_Å": {"+6, not settled": [["O", 1.57, -0.31, 0.5], ["O", 0.36, 1.39, -0.91], ["O", -0.13, -1.46, -0.91], ["O", 0.26, 1.53, 1.89], ["O", -0.27, -1.72, 1.91], ["Nb", -1.87, 1.56, -0.88], ["Nb", -1.67, -2.17, 0.41], ["Nb", 1.9, 1.9, 0.7], ["Nb", -1.75, 1.46, 1.75], ["O", -1.63, 0.14, -2.44], ["Nb", 2.12, -1.76, -1.12], ["O", 1.84, -0.29, -2.46], ["Nb", 1.74, -1.81, 2.19], ["Nb", -1.61, -1.94, -2.38], ["O", -1.73, 3.08, 0.48], ["O", 1.69, -3.15, 0.44]], "+4, not settled": [["O", 1.64, -0.13, -0.35], ["O", -0.13, -1.33, 1.04], ["O", 0.25, 1.42, 0.97], ["O", -0.01, -1.53, -1.75], ["O", 0.42, 1.73, -1.81], ["Nb", -1.65, -1.99, -0.64], ["Nb", -1.86, 1.75, 0.89], ["Nb", 1.88, 2.09, -0.26], ["Nb", -1.67, 1.68, -1.71], ["Nb", 2.07, -1.65, 1.33], ["O", -1.64, 0.5, 2.66], ["O", 1.89, -0.04, 2.58], ["Nb", 2.06, -1.55, -1.99], ["O", -2.86, -1.4, 0.92], ["Nb", -1.69, -1.48, 2.66], ["O", 1.84, -3.01, -0.35]], "+2, not settled": [["O", 0.09, -1.5, -0.85], ["O", -0.57, 1.3, -1.0], ["O", -1.7, -0.46, 0.49], ["Nb", 1.08, 1.28, 1.89], ["Nb", -1.96, 1.62, 0.73], ["Nb", 1.42, -2.13, 0.87], ["Nb", 1.61, 2.02, -0.98], ["O", 1.56, 0.28, -2.36], ["O", -0.11, -1.99, 2.12], ["O", -0.77, 1.83, 2.38], ["O", -2.04, -0.37, -2.33], ["Nb", -2.21, -1.93, -1.07], ["O", 2.72, -1.76, -0.63], ["O", 1.35, 2.95, 0.77], ["Nb", 1.74, -1.64, -2.43], ["Nb", -2.11, -1.83, 2.25]]}}}, "notes": {"on all the methods": ["Charges from +6 to −2 were calculated, in a supercell of 96 atoms whose images lie 10.2 Å apart. There, at one mean-value k-point, away from Γ, VASP relaxed 224 defect structures with PBEsol, and then, with r²SCAN, the best at each charge that the defect held. A relaxation stops, often at its first step in the second functional, once it is predicted to gain under 4 meV more in the first or 8 meV in the second (16 after its first step), and that gain is counted. One that runs out of steps may have up to 50 meV left. The size correction (after Kumagai and Oba) uses a static permittivity of 22 to 36 by axis. Each of three sites of O had its own search through the charges. The numbers here are for the site O3, on which the defect costs least in PBEsol at a charge of −2. Of the four sites that O has, only three were calculated.", "The levels on the other sites are only for information, and are from r²SCAN's energies, counted from HSE06's valence-band top. On O4 it costs 0.06 eV more in mid-gap, and has (+6/+5) at 0.24 eV; (+5/+4) at 0.70 eV; (+4/+3) not settled; (+3/+2) not settled; (+2/+1) not settled; (+1/0) not settled, though that isn't settled. On O1 and O4 the levels aren't settled, since the perfect crystal itself gains by the distortion that the defect sets off. So a lower state on another site may have been missed.", "Only the nearest neighbours are listed, so longer bonds may be left out.", "An element's sites are numbered in the order in which the structure lists them.", "Every value leaves out spin–orbit coupling, which in r²SCAN hardly changes the host's gap.", "The host was relaxed with its symmetry kept. On a coarser k-mesh that both codes took, VASP's gap with the supercell's PAW files differs from our DFT code's in HSE06 by −0.031 eV (−2.1%).", "DD-RSH-CAM's share of exact exchange comes from the electronic permittivity in r²SCAN, and wasn't made self-consistent. Fitted to the screening in the random-phase approximation on r²SCAN's bands, its inverse range is 1.37 Å⁻¹.", "The search can miss a lower structure. In the quickest 59 settled defects of a random sample, twelve further random starting structures at each charge that they held lowered the least energy at some Fermi level by over 0.1 eV in 8, in r²SCAN's first supercell, and by up to 1.3 eV (26% of that gap). This record's search had no such random structures.", "These energies are the first supercell's alone, at one k-point. ", "To scale any error here, 0.1 eV is 6.7% of this crystal's gap in HSE06. The tests and other runs of ours that the methods' notes cite mostly used earlier builds of the programs."], "on r²SCAN": ["The band edges are HSE06's, by our DFT code, 1.5 eV apart, with the top placed by VASP. Aligned by the mean electrostatic potential, HSE06's valence-band top lies 0.50 eV below r²SCAN's, and its conduction-band bottom 0.31 eV above r²SCAN's, whose gap is 0.70 eV with the supercell's settings. Unless it is said below, a deep level stays put while those edges move, so its depth changes by that edge's shift.", "The defect's levels aren't settled, since the perfect crystal itself gains by the distortion that the defect sets off.", "What follows is what came out all the same, and none of it is settled. Started from the distortion around one of the defect's states, the perfect supercell falls by 0.41 eV in PBEsol, and each state's energy may hold a gain of that kind. As the Fermi level rises through the gap, the defect's charge goes from +6 to +4, then +3, then +2, then +1, then 0. (+6/+4) isn't settled: at a charge of +5, its electron might trap itself in so polar a crystal, and no distortion that would trap it was calculated. Whatever that state's energy, the charges +6 and +4 cross 0.78 eV above the valence-band top and 0.72 eV below the conduction-band bottom. The charge of +4 may not be stable at all, since the state at a charge of +5 may lie lower. (+4/+3) isn't settled: at a charge of +3, its electron might trap itself in so polar a crystal, and no distortion that would trap it was calculated. Whatever that state's energy, the charges +4 and +2 cross 1.29 eV above the valence-band top and 0.21 eV below the conduction-band bottom. (+3/+2) isn't settled: at a charge of +3, its electron might trap itself in so polar a crystal, and no distortion that would trap it was calculated. The charge of +2 may not be stable at all, since the state at a charge of +3 may lie lower. (+2/+1) isn't settled: at a charge of +1, no sure result came of the search for a distortion that traps its electron. (+1/0) isn't settled: at a charge of +1, no sure result came of the search for a distortion that traps its electron. It isn't known whether the defect can turn negative.", "At a charge of +2, it has 3 O at 1.72 to 1.83 Å, where O had 3 Nb at 2.01 to 2.06 Å (of which 3 Nb are now 2.53 to 2.76 Å away), and lies 1.5 Å off the site. At a charge of +4, it has 3 O at 1.68 to 1.74 Å, where O had 3 Nb at 2.01 to 2.06 Å (of which 3 Nb are now 2.66 to 2.92 Å away), and lies 1.6 Å off the site. At a charge of +6, it has 3 O at 1.68 to 1.72 Å, where O had 3 Nb at 2.01 to 2.06 Å (of which 3 Nb are now 2.59 to 2.87 Å away), and lies 1.7 Å off the site.", "At a charge of 0 it can rearrange, but the best such structure that was found misses being stable by 0.25 eV where it comes nearest: it has 2 O at 1.74 to 1.78 Å, where O had 3 Nb at 2.01 to 2.06 Å (of which 3 Nb are now 2.47 to 2.71 Å away), and lies 1.3 Å off the site.", "Formation energy, not settled: 3.39 eV with the Fermi level in mid-gap (−1.11 eV at the valence-band top and 5.80 eV or less at the conduction-band bottom), under the conditions of growth that favour the defect most, with chemical potentials, counted from the elements at 0 K, of −1.42 eV for Si and −3.82 eV for O, in equilibrium with solid Nb₂O₃ (structure by analogy) and solid SiO₂ from the Materials Project. Where the energy is below zero, the defect would form until it had moved the Fermi level.", "At a charge of +6 the correction for the cell's size is 1.5 eV. It takes the charge as a point, and hasn't been tested here at so high a charge, so what rests on that state is less sure than usual. The search stops at a charge of +6, though the defect may have more electrons to lose. So a level may be missing, and the formation energy too high where the Fermi level is low.", "These further numbers aren't settled. States at a charge of +5, +3 and +1 aren't counted, since a carrier might trap itself more deeply. If they are counted, then by r²SCAN's own states, at +6, +5, +4, +3, +2, +1 and 0, (+6/+5) lies 0.72 eV above the valence-band top, (+5/+4) lies 0.65 eV below the conduction-band bottom, the metastable (+1/0) lies 0.19 eV below the conduction-band bottom, (+2/+1) lies 0.20 eV inside the conduction band and (+4/+3) lies 0.62 eV inside the conduction band. A carrier in a wide orbital is counted from its band edge there, and moves with it from r²SCAN to HSE06. The energy of so spread an electron depends on the cell. At its one k-point, the perfect crystal's lowest empty level lies 0.05 eV above the conduction-band bottom. The formation energy in mid-gap is then 3.36 eV, under the conditions of growth that favour the defect most.", "The chemical potentials rest on energies at 0 K in r²SCAN, by our DFT code, of the elements, the host and any competing phases, each relaxed within its symmetry and searched for lower magnetic states in small cells. Those phases were picked from lists of known and predicted crystals by earlier calculations and learned potentials' estimates, so one may have been missed. Unmeasured cells that seem to be only the host with a little of the guest weren't counted.", "The potentials depend on a compound of which our lists have no measured structure. If it isn't really so stable, the defect would usually cost less.", "By these energies, which may misrank them, this crystal lies at least 3 meV per atom above another form of its formula. Competing phases that are at least four fifths that formula were raised by as much for that part of their atoms, or that difference would count many times over."], "on HSE06": ["The defect's levels aren't settled, since the perfect crystal itself gains by the distortion that the defect sets off. What follows is what came out all the same, and none of it is settled. Started from the distortion around one of the defect's states, the perfect supercell falls by 0.41 eV in PBEsol, and each state's energy may hold a gain of that kind.", "Our DFT code then relaxed the perfect cell and eight of the defect's structures in HSE06, on the same lattice. The perfect cell's atoms moved by up to 0.03 Å, which gained 0.30 eV, and the defect's structures were given the same moves beforehand. The valence-band top and the gap of 1.50 eV are HSE06's by our DFT code for the crystal's own cell, whose atoms were relaxed likewise, but on a k-mesh and with its symmetry kept. That hardly changed the gap.", "At each structure's end our DFT code searched for a lower electronic state, with the net spin free. The atoms were held in that search, so it can miss a state that is lower only once they have moved. For the states that count it found none more than 0.03 eV lower.", "As the Fermi level rises through the gap, the defect's charge goes from +6 to +4, then +1, then 0. (+6/+4) isn't settled: at a charge of +5, its electron might trap itself in so polar a crystal, and no distortion that would trap it was calculated. Whatever that state's energy, the charges +6 and +4 cross 0.87 eV above the valence-band top and 0.63 eV below the conduction-band bottom. The charge of +4 may not be stable at all, since the state at a charge of +5 may lie lower. (+4/+1) isn't settled: at a charge of +3, its electron might trap itself in so polar a crystal, and no distortion that would trap it was calculated. Whatever that state's energy, the charges +4 and +2 cross 1.33 eV above the valence-band top and 0.17 eV below the conduction-band bottom. The charge of +1 may not be stable at all, since the state at a charge of +3 may lie lower. (+1/0) lies 1.30 eV above the valence-band top and 0.20 eV below the conduction-band bottom.", "Counting from the valence-band top, the study from r²SCAN's energies, in the same gap, has (+6/+4) unsettled at 0.78 eV; (+4/+3) not settled; (+3/+2) not settled; (+2/+1) not settled; (+1/0) not settled.", "At a charge of 0, it has 2 O at 1.78 Å, where O had 3 Nb at 2.00 to 2.06 Å (of which 3 Nb are now 2.49 to 2.75 Å away), and lies 1.3 Å off the site. At a charge of +1, with one unpaired electron and 61% of the atoms' spin on one Nb, it has 3 O at 1.73 to 1.83 Å, where O had 3 Nb at 2.00 to 2.06 Å (of which 3 Nb are now 2.51 to 2.78 Å away), and lies 1.5 Å off the site. At a charge of +4, it has 3 O at 1.67 to 1.73 Å, where O had 3 Nb at 2.00 to 2.06 Å (of which 3 Nb are now 2.69 to 2.95 Å away), and lies 1.7 Å off the site. At a charge of +6, it has 3 O at 1.67 to 1.73 Å, where O had 3 Nb at 2.00 to 2.06 Å (of which 3 Nb are now 2.59 to 2.91 Å away), and lies 1.7 Å off the site.", "The defect's own relaxation in HSE06 gained 0.75 eV at +6, 0.95 eV at +4, 0.73 eV at +2, 1.86 eV at +1 and 0.58 eV at 0.", "At a charge of +1 the defect can capture a hole from the valence-band top, which frees 1.04 eV. Its luminescence isn't settled, since its levels aren't, so these numbers are only for information. The atoms then move, by 1.5 amu^½ Å in mass-weighted distance, and give 0.45 eV to phonons, so the emission peaks at 0.58 eV. Of that relaxation, 0.15 eV is the correction for the cell's size, mostly for the ions' polarisation beyond it. The motion and its forces are only those within the cell. By the forces that set off that motion, the phonons' mean energy is 67 meV, and so the Huang–Rhys factor is 6.8. That makes the band 0.41 eV wide at half its height in the cold, and 0.44 eV at 300 K. The two states' parabolas cross 0.19 eV up, which is the classical barrier to capture without light. Any error in HSE06's gap passes into these energies. This capture is at the level (+2/+1), 1.04 eV above the valence-band top and 0.46 eV below the conduction-band bottom. That isn't among the levels above, since the state at a charge of +2 misses being stable by 0.20 eV where it comes nearest. In that state, it has 3 O at 1.72 to 1.84 Å, where O had 3 Nb at 2.00 to 2.06 Å (of which 3 Nb are now 2.51 to 2.77 Å away), and lies 1.5 Å off the site.", "At a charge of +6 the correction for the cell's size is 0.9 eV. It takes the charge as a point, and hasn't been tested here at so high a charge, so what rests on that state is less sure than usual. The search stops at a charge of +6, though the defect may have more electrons to lose. So a level may be missing where the Fermi level is low. No sure result came of the search for a distortion that traps an electron at a charge of +2, so a lower state at a charge of +1 may have been missed.", "These further numbers aren't settled. States at a charge of +5, +3 and +1 aren't counted, since a carrier is held only weakly or loosely, and a distortion that wasn't calculated might trap it. If they are counted, then by HSE06's own states, at +6, +5, +4, +3, +2, +1 and 0, (+6/+5) lies 0.67 eV below the conduction-band bottom, (+5/+4) lies 0.59 eV below the conduction-band bottom, (+4/+1) lies 0.27 eV below the conduction-band bottom, (+4/+3) lies 0.43 eV inside the conduction band, the uncounted state at a charge of +1 misses being stable by 0.11 eV and the uncounted state at a charge of +3 misses being stable by 0.69 eV."], "on DD-RSH-CAM": ["The defect's levels aren't settled, since the perfect crystal itself gains by the distortion that the defect sets off. What follows is what came out all the same, and none of it is settled. Started from the distortion around one of the defect's states, the perfect supercell falls by 0.41 eV in PBEsol, and each state's energy may hold a gain of that kind.", "Our DFT code then relaxed the perfect cell and eight of the defect's structures in DD-RSH-CAM, on the same lattice. The perfect cell's atoms moved by up to 0.04 Å, which gained 0.40 eV, and the defect's structures were given the same moves beforehand. The valence-band top and the gap of 1.53 eV are DD-RSH-CAM's by our DFT code for the crystal's own cell, whose atoms were relaxed likewise, but on a k-mesh and with its symmetry kept. That narrowed the gap by 0.02 eV. DD-RSH-CAM's share of exact exchange falls from 100% at short range to 10% at long range, which is the inverse of the crystal's electronic permittivity, and is half way between at 0.3 Å. Where a band edge is made of d levels whose shell isn't full, DD-RSH-CAM's gap can be far too wide: by 1 to 3 eV in the monoxides from MnO to NiO (Liu et al., 2020, J. Phys.: Condens. Matter 32, 015502). In our tests it is 0.7 eV too wide in TiO₂, whose shell is empty, and in LiCoO₂, whose cobalt has no moment, it is 6.5 eV where HSE06 gives 4.2.", "At each structure's end our DFT code searched for a lower electronic state, with the net spin free. The atoms were held in that search, so it can miss a state that is lower only once they have moved. For the states that count it found none more than 0.03 eV lower.", "As the Fermi level rises through the gap, the defect's charge goes from +6 to +4, then +1, then 0. (+6/+4) isn't settled: at a charge of +5, its electron might trap itself in so polar a crystal, and no distortion that would trap it was calculated. Whatever that state's energy, the charges +6 and +4 cross 0.86 eV above the valence-band top and 0.67 eV below the conduction-band bottom. The charge of +4 may not be stable at all, since the state at a charge of +5 may lie lower. (+4/+1) isn't settled: at a charge of +3, its electron might trap itself in so polar a crystal, and no distortion that would trap it was calculated. Whatever that state's energy, the charges +4 and +2 cross 1.39 eV above the valence-band top and 0.14 eV below the conduction-band bottom. The charge of +1 may not be stable at all, since the state at a charge of +3 may lie lower. (+1/0) lies 1.47 eV above the valence-band top and 0.06 eV below the conduction-band bottom.", "Counting from the valence-band top, the study from r²SCAN's energies, in HSE06's gap of 1.5 eV, has (+6/+4) unsettled at 0.78 eV; (+4/+3) not settled; (+3/+2) not settled; (+2/+1) not settled; (+1/0) not settled.", "At a charge of 0, it has 2 O at 1.76 Å, where O had 3 Nb at 2.00 to 2.07 Å (of which 3 Nb are now 2.50 to 2.77 Å away), and lies 1.4 Å off the site. At a charge of +1, with one unpaired electron and 58% of the atoms' spin on one Nb, it has 3 O at 1.71 to 1.80 Å, where O had 3 Nb at 2.00 to 2.07 Å (of which 3 Nb are now 2.53 to 2.81 Å away), and lies 1.5 Å off the site. At a charge of +4, it has 3 O at 1.66 to 1.71 Å, where O had 3 Nb at 2.00 to 2.07 Å (of which 3 Nb are now 2.70 to 2.98 Å away), and lies 1.7 Å off the site. At a charge of +6, it has 3 O at 1.66 to 1.71 Å, where O had 3 Nb at 2.00 to 2.07 Å (of which 3 Nb are now 2.60 to 2.94 Å away), and lies 1.7 Å off the site.", "The defect's own relaxation in DD-RSH-CAM gained 0.91 eV at +6, 1.14 eV at +4, 0.88 eV at +2, 1.96 eV at +1 and 0.65 eV at 0.", "At a charge of +1 the defect can capture a hole from the valence-band top, which frees 0.98 eV. Its luminescence isn't settled, since its levels aren't, so these numbers are only for information. The atoms then move, by 1.5 amu^½ Å in mass-weighted distance, and give 0.43 eV to phonons, so the emission peaks at 0.55 eV. Of that relaxation, 0.12 eV is the correction for the cell's size, mostly for the ions' polarisation beyond it. The motion and its forces are only those within the cell. By the forces that set off that motion, the phonons' mean energy is 65 meV, and so the Huang–Rhys factor is 6.6. That makes the band 0.39 eV wide at half its height in the cold, and 0.43 eV at 300 K. The two states' parabolas cross 0.18 eV up, which is the classical barrier to capture without light. Any error in DD-RSH-CAM's gap passes into these energies. This capture is at the level (+2/+1), 0.98 eV above the valence-band top and 0.55 eV below the conduction-band bottom. That isn't among the levels above, since the state at a charge of +2 misses being stable by 0.27 eV where it comes nearest. In that state, it has 3 O at 1.70 to 1.81 Å, where O had 3 Nb at 2.00 to 2.07 Å (of which 3 Nb are now 2.54 to 2.79 Å away), and lies 1.5 Å off the site.", "At a charge of +6 the correction for the cell's size is 0.9 eV. It takes the charge as a point, and hasn't been tested here at so high a charge, so what rests on that state is less sure than usual. The search stops at a charge of +6, though the defect may have more electrons to lose. So a level may be missing where the Fermi level is low. No sure result came of the search for a distortion that traps an electron at a charge of +2, so a lower state at a charge of +1 may have been missed.", "These further numbers aren't settled. States at a charge of +5, +3 and +1 aren't counted, since a carrier is held only weakly or loosely, and a distortion that wasn't calculated might trap it. If they are counted, then by DD-RSH-CAM's own states, at +6, +5, +4, +3, +2, +1 and 0, (+6/+5) lies 0.74 eV below the conduction-band bottom, (+5/+4) lies 0.61 eV below the conduction-band bottom, (+4/+1) lies 0.28 eV below the conduction-band bottom, (+4/+3) lies 0.55 eV inside the conduction band, the uncounted state at a charge of +1 misses being stable by 0.27 eV and the uncounted state at a charge of +3 misses being stable by 0.82 eV."]}, "run_times": ["HSE06 single point, with a search for lower states, in our DFT code (96 atoms): 24 s on one H100.", "HSE06 relaxation, with a search for lower states, in our DFT code (96 atoms): 22 s on one H200.", "HSE06 band edges of the host in our DFT code (48 atoms): 78 s on 16 vCPUs (AMD EPYC).", "HSE06 relaxation of the host's own cell in our DFT code (48 atoms): 531 s on 8 vCPUs (AMD EPYC).", "HSE06 band edges of the host in our DFT code (48 atoms): 174 s on 8 vCPUs (AMD EPYC).", "HSE06 relaxation, with a search for lower states, in our DFT code, 9 runs (96 atoms): 3,002 to 8,137 s each on 8 vCPUs (Intel Xeon).", "DD-RSH-CAM single point, with a search for lower states, in our DFT code, 2 runs (96 atoms): 1,010 to 1,135 s each on 8 vCPUs (AMD EPYC).", "DD-RSH-CAM relaxation, with a search for lower states, in our DFT code, 10 runs (96 atoms): 818 to 18,667 s each on 8 vCPUs (AMD EPYC, Intel Xeon).", "DD-RSH-CAM band edges of the host in our DFT code (48 atoms): 197 s on 16 vCPUs (AMD EPYC).", "DD-RSH-CAM relaxation of the host's own cell in our DFT code (48 atoms): 778 s on 8 vCPUs (AMD EPYC).", "DD-RSH-CAM band edges of the host in our DFT code (48 atoms): 281 s on 8 vCPUs (AMD EPYC).", "HSE06 single point, with a search for lower states, in our DFT code (96 atoms): 1,683 s on 8 vCPUs (Intel Xeon)."]}